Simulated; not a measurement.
{"material": "amorphous Si₀.₈Al₀.₂O₀.₄₂N₀.₉₉ on GaN", "family": "amorphous insulators on GaN and silicon carbide", "design": {"channel": "GaN", "host": "Si", "guest": "Al", "share": 0.2, "nitrogen": 0.7}, "what": "one cell of amorphous Si₀.₈Al₀.₂O₀.₄₂N₀.₉₉", "formula": "Al11N53O23Si43", "method": "Quenched from the melt with the learned potential PET-MAD, which also gave the vibrations, and relaxed with its cell in r²SCAN (our DFT code). The gap with vibrations is from one snapshot, so its difference from the gap at rest is noisy. A gap is at Γ. It passes over one filled level for every 20 anions, and up to as many empty ones that are spread over fewer than ten atoms. The optical permittivity is from r²SCAN in VASP.", "check_against_measurements": {"summary": "Barriers for holes were compared with 18 photoemission values from three groups, mostly of simple oxides on GaN. A change of insulator within one group's values was 0.63 eV off, against 1.03 eV for predicting no change, but among the metal oxides alone it was hardly better than predicting no change. Barriers for electrons failed the same check (1.6 eV off, no better than no change), and oxynitrides, the interface's own dipole and the other properties are unchecked.", "properties": {"barrier for holes": {"bar": "missed, with an error in a change of 0.63 eV, where 0.5 was allowed and predicting no change gives 1.03", "least_change_taken_as_resolved": "0.65 eV"}}, "failed": {"barrier for electrons": "an error in a change of 1.63 eV, against a bar of 0.50 and 1.60 for predicting no change"}}, "known_limit": "Against 12 measured cases on GaN and SiC, ten of this method's conduction edges were within about 0.8 eV, as often high as low. MgO's was about 3 eV too low, and that of an oxide of Al and Ti 1.5 eV too high. So a change in the barrier for electrons between insulators was no better than predicting none.", "caveats": ["By our own rule, a cell is partly crystallised if its cations' strongest Bragg peak is over half a perfect crystal's. Glassy ones have 0.15 to 0.4 of it, and some lie between.", "The hybrid's gaps of these glasses can miss those of real films by about 2 eV either way. Silica's is 9.9 eV against a measured 8.9 (Afanas'ev and Stesmans, 2000), and MgO's barriers on GaN are 2.3 eV for holes and 0.1 for electrons, against a measured 1.2 and 2.8 (Supardan and colleagues, 2019)."], "quench_ps": 13.8, "partly_crystallised": false, "density_g_cm3": 2.752, "optical_permittivity_zz": 3.371, "gap_ev": {"r2scan": 3.709, "hse06": 4.625, "dielectric_dependent_pbe0": 5.784, "dielectric_dependent_pbe0_with_vibrations": 5.395}, "cations": {"Al": {"anions_around": 4.182, "median_bond_angstrom": 1.879}, "Si": {"anions_around": 3.977, "median_bond_angstrom": 1.719}}, "largest_force_left_ev_angstrom": 0.04, "structure_from_learned_potential": {"lattice_angstrom": [[11.667, 0.0, 0.0], [0.0, 11.667, 0.0], [0.0, 0.0, 11.667]], "sites_fractional": [["O", 0.1311, 0.7207, 0.211], ["Al", 0.616, 0.4059, 0.261], ["Si", 0.535, 0.2147, 0.7916], ["O", 0.0617, 0.1823, 0.5995], ["N", 0.636, 0.544, 0.784], ["N", 0.9303, 0.3429, 0.1017], ["N", 0.9219, 0.5757, 0.1599], ["N", 0.327, 0.6586, 0.244], ["Si", 0.4516, 0.0012, 0.887], ["N", 0.5281, 0.2935, 0.3415], ["Si", 0.0148, 0.4273, 0.4135], ["N", 0.8154, 0.51, 0.9625], ["N", 0.8145, 0.8215, 0.5206], ["Si", 0.0443, 0.6546, 0.4978], ["N", 0.5585, 0.1282, 0.6791], ["N", 0.3994, 0.0494, 0.5132], ["O", 0.2576, 0.8799, 0.428], ["Si", 0.1983, 0.1218, 0.278], ["Al", 0.0267, 0.6221, 0.2651], ["N", 0.0944, 0.9228, 0.9851], ["N", 0.2054, 0.4144, 0.8248], ["O", 0.0381, 0.2926, 0.4177], ["Si", 0.7162, 0.6341, 0.6911], ["O", 0.1491, 0.3607, 0.1323], ["O", 0.2087, 0.0204, 0.6301], ["Si", 0.4234, 0.4795, 0.5226], ["N", 0.7561, 0.5268, 0.599], ["N", 0.6089, 0.7507, 0.6815], ["Al", 0.208, 0.5128, 0.4539], ["Si", 0.408, 0.5409, 0.2598], ["Al", 0.801, 0.0044, 0.188], ["Si", 0.4868, 0.7388, 0.5756], ["N", 0.4966, 0.6134, 0.497], ["O", 0.3673, 0.7452, 0.647], ["Si", 0.3192, 0.724, 0.7777], ["N", 0.5497, 0.5578, 0.2589], ["Si", 0.8281, 0.7681, 0.381], ["Si", 0.0579, 0.26, 0.1246], ["N", 0.5484, 0.4883, 0.9731], ["Si", 0.5271, 0.9923, 0.471], ["O", 0.3911, 0.996, 0.7655], ["N", 0.9622, 0.7017, 0.3847], ["Si", 0.9254, 0.603, 0.0173], ["Si", 0.2596, 0.0035, 0.4938], ["Si", 0.2752, 0.4942, 0.7249], ["N", 0.5337, 0.8481, 0.4942], ["N", 0.0692, 0.1597, 0.2261], ["Si", 0.6874, 0.1315, 0.6258], ["N", 0.852, 0.9175, 0.8846], ["Si", 0.5494, 0.9887, 0.2168], ["O", 0.2737, 0.8039, 0.0638], ["O", 0.2491, 0.8307, 0.828], ["N", 0.2335, 0.5704, 0.03], ["Si", 0.7788, 0.2327, 0.8435], ["N", 0.5223, 0.3867, 0.576], ["Si", 0.0415, 0.1918, 0.874], ["Si", 0.4736, 0.3694, 0.0385], ["Si", 0.4937, 0.5488, 0.8479], ["Si", 0.6177, 0.1475, 0.0284], ["Si", 0.8856, 0.0127, 0.7742], ["N", 0.9197, 0.2942, 0.8573], ["Si", 0.7844, 0.5211, 0.4501], ["O", 0.5494, 0.8972, 0.8837], ["N", 0.1756, 0.1973, 0.8072], ["N", 0.6824, 0.0152, 0.5331], ["O", 0.1075, 0.4929, 0.3199], ["N", 0.6584, 0.305, 0.7927], ["O", 0.5542, 0.2657, 0.0879], ["N", 0.5337, 0.1224, 0.9134], ["Si", 0.0443, 0.1589, 0.4634], ["Si", 0.1648, 0.5374, 0.9], ["N", 0.645, 0.0358, 0.1227], ["N", 0.0235, 0.5186, 0.9404], ["O", 0.1816, 0.6676, 0.4485], ["N", 0.4439, 0.9033, 0.2001], ["Al", 0.4056, 0.1041, 0.6634], ["N", 0.7501, 0.2026, 0.9892], ["O", 0.0224, 0.7362, 0.608], ["N", 0.7339, 0.6514, 0.3897], ["N", 0.2206, 0.6184, 0.7843], ["N", 0.6815, 0.7101, 0.9212], ["N", 0.9156, 0.7417, 0.981], ["N", 0.1707, 0.0933, 0.4191], ["N", 0.3402, 0.981, 0.9832], ["O", 0.9154, 0.9297, 0.6673], ["Si", 0.6824, 0.5523, 0.9302], ["N", 0.4467, 0.6885, 0.8528], ["Si", 0.3323, 0.9404, 0.1257], ["N", 0.3986, 0.4159, 0.1711], ["Si", 0.123, 0.1095, 0.6999], ["Al", 0.2406, 0.7598, 0.3426], ["O", 0.9284, 0.0837, 0.4485], ["N", 0.2928, 0.487, 0.584], ["Al", 0.8209, 0.9828, 0.4455], ["N", 0.3933, 0.2417, 0.7563], ["N", 0.0508, 0.5106, 0.5262], ["O", 0.9259, 0.9627, 0.1065], ["N", 0.8006, 0.898, 0.3109], ["N", 0.7396, 0.379, 0.176], ["Si", 0.8126, 0.7736, 0.8787], ["Si", 0.5982, 0.3261, 0.468], ["Al", 0.647, 0.4164, 0.6778], ["N", 0.0129, 0.0733, 0.7941], ["Si", 0.9559, 0.8859, 0.9903], ["N", 0.2208, 0.0063, 0.1879], ["Al", 0.0793, 0.0408, 0.1049], ["Si", 0.242, 0.6783, 0.1265], ["Si", 0.2273, 0.8912, 0.948], ["N", 0.7879, 0.12, 0.7411], ["N", 0.0582, 0.1704, 0.0123], ["N", 0.6647, 0.448, 0.4098], ["Si", 0.5685, 0.7694, 0.8408], ["Al", 0.6701, 0.8602, 0.5731], ["O", 0.6975, 0.2475, 0.5349], ["N", 0.3571, 0.4539, 0.381], ["Si", 0.8035, 0.2574, 0.1181], ["N", 0.8847, 0.4574, 0.3576], ["Si", 0.8647, 0.4485, 0.2061], ["Si", 0.6006, 0.591, 0.3893], ["Si", 0.2871, 0.288, 0.8431], ["N", 0.8284, 0.7203, 0.7408], ["Al", 0.2669, 0.4182, 0.0752], ["Si", 0.3919, 0.3242, 0.3008], ["O", 0.8223, 0.1536, 0.2063], ["O", 0.3049, 0.2201, 0.2792], ["Si", 0.9259, 0.4066, 0.9496], ["Si", 0.9016, 0.7966, 0.6356], ["O", 0.5686, 0.0347, 0.3439], ["O", 0.4122, 0.4809, 0.7652], ["N", 0.351, 0.3306, 0.9726]]}, "structure_after_r2scan": {"lattice_angstrom": [[11.69, 0.071, 0.123], [0.071, 11.506, 0.091], [0.123, 0.091, 11.734]], "sites_fractional": [["O", 0.1278, 0.7234, 0.2077], ["Al", 0.6143, 0.4072, 0.262], ["Si", 0.5381, 0.216, 0.792], ["O", 0.0643, 0.1818, 0.6011], ["N", 0.6369, 0.5439, 0.7844], ["N", 0.9287, 0.3408, 0.1], ["N", 0.9203, 0.5752, 0.161], ["N", 0.324, 0.6601, 0.2422], ["Si", 0.452, 0.0039, 0.8865], ["N", 0.5271, 0.2941, 0.3445], ["Si", 0.0151, 0.4265, 0.4119], ["N", 0.8147, 0.5102, 0.9627], ["N", 0.8137, 0.822, 0.521], ["Si", 0.0427, 0.6542, 0.4948], ["N", 0.5621, 0.1295, 0.6796], ["N", 0.4012, 0.0563, 0.5152], ["O", 0.2686, 0.8789, 0.431], ["Si", 0.1972, 0.1169, 0.2786], ["Al", 0.0252, 0.6227, 0.2626], ["N", 0.0944, 0.9196, 0.9877], ["N", 0.208, 0.414, 0.8293], ["O", 0.0425, 0.2907, 0.4171], ["Si", 0.7167, 0.6355, 0.6905], ["O", 0.1456, 0.3578, 0.1319], ["O", 0.2103, 0.0164, 0.6313], ["Si", 0.4212, 0.4811, 0.5238], ["N", 0.7546, 0.5283, 0.5966], ["N", 0.6072, 0.7511, 0.6813], ["Al", 0.2066, 0.5109, 0.4563], ["Si", 0.4058, 0.5414, 0.2601], ["Al", 0.7989, 0.0034, 0.187], ["Si", 0.487, 0.7404, 0.5754], ["N", 0.4937, 0.6158, 0.4949], ["O", 0.368, 0.7484, 0.6485], ["Si", 0.3201, 0.727, 0.7793], ["N", 0.5466, 0.5595, 0.2587], ["Si", 0.8266, 0.769, 0.3817], ["Si", 0.0561, 0.256, 0.1239], ["N", 0.547, 0.4851, 0.9723], ["Si", 0.5286, 0.9968, 0.4701], ["O", 0.3928, 0.9992, 0.7662], ["N", 0.9599, 0.7008, 0.384], ["Si", 0.9233, 0.6018, 0.0186], ["Si", 0.2641, 0.0035, 0.4966], ["Si", 0.2758, 0.4959, 0.7274], ["N", 0.5358, 0.8513, 0.495], ["N", 0.0683, 0.1544, 0.2263], ["Si", 0.6906, 0.1335, 0.624], ["N", 0.8527, 0.9193, 0.883], ["Si", 0.5503, 0.9833, 0.2148], ["O", 0.2764, 0.8034, 0.0621], ["O", 0.2506, 0.8361, 0.829], ["N", 0.2315, 0.5697, 0.0315], ["Si", 0.7802, 0.2343, 0.8421], ["N", 0.5215, 0.3876, 0.5767], ["Si", 0.043, 0.189, 0.8748], ["Si", 0.4718, 0.3667, 0.0402], ["Si", 0.4932, 0.5481, 0.848], ["Si", 0.6184, 0.1456, 0.0273], ["Si", 0.8877, 0.014, 0.7716], ["N", 0.9213, 0.293, 0.8575], ["Si", 0.7822, 0.5208, 0.4482], ["O", 0.5512, 0.8994, 0.8809], ["N", 0.1782, 0.1946, 0.8075], ["N", 0.6821, 0.0195, 0.5287], ["O", 0.1071, 0.4939, 0.3183], ["N", 0.6597, 0.3067, 0.7915], ["O", 0.5529, 0.2617, 0.0905], ["N", 0.5357, 0.1235, 0.9138], ["Si", 0.0461, 0.1568, 0.4669], ["Si", 0.1647, 0.5381, 0.9025], ["N", 0.6467, 0.0312, 0.1203], ["N", 0.0231, 0.5178, 0.941], ["O", 0.1797, 0.6686, 0.4452], ["N", 0.4467, 0.8972, 0.1958], ["Al", 0.4098, 0.1088, 0.6642], ["N", 0.7498, 0.2042, 0.9883], ["O", 0.0214, 0.7361, 0.6041], ["N", 0.7319, 0.6533, 0.3862], ["N", 0.2212, 0.6216, 0.7876], ["N", 0.6802, 0.7097, 0.9197], ["N", 0.9129, 0.7416, 0.9799], ["N", 0.1714, 0.0894, 0.4204], ["N", 0.3407, 0.984, 0.9836], ["O", 0.9168, 0.9315, 0.6646], ["Si", 0.6814, 0.5517, 0.9294], ["N", 0.446, 0.6899, 0.8538], ["Si", 0.3346, 0.937, 0.1246], ["N", 0.3969, 0.4146, 0.1735], ["Si", 0.1261, 0.1081, 0.7014], ["Al", 0.2423, 0.7637, 0.3419], ["O", 0.9295, 0.084, 0.4532], ["N", 0.2905, 0.4885, 0.5865], ["Al", 0.8215, 0.9852, 0.4432], ["N", 0.3966, 0.2442, 0.759], ["N", 0.0502, 0.5082, 0.5238], ["O", 0.9234, 0.9612, 0.1046], ["N", 0.8, 0.9002, 0.3117], ["N", 0.7388, 0.3806, 0.1772], ["Si", 0.8114, 0.7741, 0.8785], ["Si", 0.5973, 0.3275, 0.4682], ["Al", 0.6471, 0.4174, 0.675], ["N", 0.015, 0.0708, 0.7949], ["Si", 0.9553, 0.8863, 0.9881], ["N", 0.2214, 0.9986, 0.1913], ["Al", 0.0793, 0.0349, 0.1077], ["Si", 0.2395, 0.6781, 0.1265], ["Si", 0.2288, 0.8939, 0.9493], ["N", 0.7905, 0.1226, 0.7378], ["N", 0.0598, 0.167, 0.0125], ["N", 0.6633, 0.4499, 0.4082], ["Si", 0.5681, 0.7696, 0.8402], ["Al", 0.6692, 0.8633, 0.574], ["O", 0.7, 0.2522, 0.5348], ["N", 0.3545, 0.4534, 0.3833], ["Si", 0.801, 0.2578, 0.1167], ["N", 0.884, 0.4536, 0.358], ["Si", 0.8642, 0.4463, 0.2074], ["Si", 0.5985, 0.5941, 0.3861], ["Si", 0.2884, 0.2855, 0.8471], ["N", 0.8268, 0.7217, 0.7405], ["Al", 0.2651, 0.4158, 0.0786], ["Si", 0.3907, 0.3213, 0.3034], ["O", 0.8181, 0.1531, 0.2063], ["O", 0.3045, 0.2166, 0.2805], ["Si", 0.926, 0.4055, 0.9492], ["Si", 0.9008, 0.7976, 0.6343], ["O", 0.5646, 0.0338, 0.3394], ["O", 0.4135, 0.4844, 0.7634], ["N", 0.3505, 0.3267, 0.9767]]}, "run_times": ["r²SCAN and HSE06 on the channel's crystal in our DFT code (4 atoms): 11 s on 16 vCPUs (Intel Xeon).", "melt, quench and vibrations of the glass with PET-MAD, 6 runs (130 atoms): 995 to 1,104 s each on 4 vCPUs (Intel Xeon).", "r²SCAN relaxation of the glass in our DFT code, 6 runs (130 atoms): 115 to 200 s each on 16 vCPUs (Intel Xeon).", "levels of the glass in our DFT code, once with HSE06 and twice with dielectric-dependent PBE0, 6 runs (130 atoms): 174 to 273 s each on 16 vCPUs (AMD EPYC, Intel Xeon).", "melt and quench of the insulator on the channel with PET-MAD, 10 runs (307 atoms): 1,317 to 4,318 s each on 16 vCPUs (AMD EPYC).", "r²SCAN relaxation of the stack in our DFT code, 10 runs (397 atoms): 263 to 667 s each on 16 vCPUs (AMD EPYC, Intel Xeon)."]}